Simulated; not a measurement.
{"material": "amorphous SiO₂/largely crystalline HfO₂ with an oxide layer of 50% Al and 50% Dy", "family": "dipole layers between amorphous silica and largely crystalline hafnia", "design": {"dopant": "Al", "codopant": "Dy", "share": 50}, "added_cations_1e14_per_cm2": {"Al": 3.63, "Dy": 3.63}, "method": "Learned potentials made this structure. NEP89 quenched the two films, and PET-MAD relaxed them, and then, with every mass set to 25 u, melted the middle of the stack at 5000 K, held it at 3200 K for 4.5 ps, cooled it to 1400 K in 9 ps and then to 100 K, and relaxed it. r²SCAN in our DFT code at 500 eV (PAW, Γ point, dipole correction) then relaxed it for up to 12 steps, towards 0.12 eV/Å. Atoms tagged 0 stayed where the potentials put them, and those tagged 2 moved as one body. The undoped stacks' and crystalline oxides' values were calculated beforehand in our DFT code, with the same PAW files. A threshold shift is the vacuum step of a blank, which is the same stack with a layer of HfO₂, less this stack's. The learned potential is poor for open 4f shells, so it melted Y in place of Dy, and only the DFT relaxation tells the two apart. There Dy is trivalent, with its 4f electrons held in the core, so their levels are left out of the gap.", "check_against_measurements": "This method missed its check: for six elements, differences between mean shifts were 0.32 V off, where 0.25 was allowed and predicting no change gives 0.44. That supports a large change's direction, and not its size. The other quantities are unchecked. Measured with Al alone, in other stacks: +40 mV for each 10¹⁴/cm² (Suarez-Segovia et al., IEEE Electron Device Letters), and +0.12 V for 0.56 nm of its oxide (Zheng et al., IEEE Transactions on Electron Devices, 2022). Measured with Dy alone, in other stacks: about −0.25 V from a 1 nm cap, of which an unknown share reached the interface (Van Elshocht et al., Journal of Vacuum Science and Technology B 27, 209, 2009).", "limits": "There is no silicon channel, gate metal or fixed charge, and the layer was put at the interface by hand. The potentials have no explicit long-range electrostatics. PET-MAD's energies favour large dipoles more than r²SCAN's do, so it probably exaggerates differences between layers. The slab's free faces can set its gap. The melt's height is fixed by an assumed volume for each oxide, which the added thickness mostly repeats.", "note": "This is one small glass. Its step scatters from glass to glass by 0.6 to 1.2 V, depending on the layer, so only the mean of many is a prediction. A state's shares are as our DFT code divides it among the atoms, and another division would give other shares.", "caution": "Some of these results are doubtful; see the notes after them.", "zero_of_the_shifts": "The blank only adds HfO₂ to HfO₂, which should shift nothing, yet its vacuum step lies 0.26 ± 0.05 V from that of the stack with no layer, for an unknown cause. So the zero of these shifts is unsure by about that much, and those from the blank were mostly more negative than the measured ones. This layer's mean shift is negative from the blank and positive from the stack with no layer, so the calculation doesn't show which way it moves a threshold.", "threshold_shift_of_all_cells_V": {"mean": -0.203, "standard_error": 0.077, "cells": 127, "mean_from_the_stack_with_no_layer": 0.067}, "r2SCAN": {"vacuum_step_hafnia_less_silica_eV": -1.02, "slab_gap_eV": 4.502, "highest_filled_state_shares": {"O": 0.95, "Si": 0.0, "Hf": 0.05, "Al": 0.0, "Dy": 0.0}, "lowest_empty_state_shares": {"O": 0.55, "Si": 0.03, "Hf": 0.28, "Al": 0.03, "Dy": 0.11}, "threshold_shift_V": -0.603, "largest_force_left_eV_per_angstrom": 0.081, "dopants": {"Al": {"effective_coordination_number": 3.9, "oxygen_bond_angstrom": 1.771, "share_of_its_oxygens_on_Si": 0.71, "share_of_its_oxygens_on_Hf": 0.21}, "Dy": {"effective_coordination_number": 4.64, "oxygen_bond_angstrom": 2.209, "share_of_its_oxygens_on_Si": 0.37, "share_of_its_oxygens_on_Hf": 0.53}}, "Si_O_Si_bridges": 41, "oxygens_on_one_Si": 14, "O_O_bonds": 0}, "structure_from_the_learned_potentials": {"cell_angstrom": [10.5, 10.5, 29.0], "elements": "O Si O Si O O O Si Si Si Si O O O O O O O Si O O O O O O O O Si Si O O O Si Si Si Si O O O O O Si O Si Si O O Si O O O Si Si Si O O Si O O O O O O O O O O Si Si O O Si O O O O Hf O Hf O Hf O O O O O O O Hf O O O O Hf O Hf Hf Hf Hf Hf O O O O O O O O Hf Hf O O O O O O O O Hf Hf O O Hf O Hf O O Hf O Hf O Hf O O Hf O Hf O Hf Hf O Hf O O Al O O O Dy O O O O Dy O O Dy O Al O Dy O Al Al", "tags": "11100011011101111000110011011101001011001111000111100000000100000100000112211211111112122112122122112222121111211122211212222222211211212212112211111111111111111111", "positions_angstrom": [[6.959, 7.232, 13.821], [4.452, 4.124, 12.919], [5.768, 4.302, 12.004], [8.991, 2.382, 6.503], [5.299, 9.043, 7.402], [9.316, 6.219, 5.417], [4.099, 0.005, 12.843], [8.357, 1.484, 14.898], [4.609, 7.704, 7.985], [1.891, 5.045, 11.264], [6.947, 4.097, 10.913], [1.724, 10.188, 10.155], [9.418, 9.768, 7.764], [1.874, 1.479, 13.222], [7.079, 5.387, 9.918], [3.022, 4.558, 12.307], [4.254, 5.282, 9.713], [3.86, 3.095, 8.29], [1.38, 1.75, 6.862], [6.755, 5.609, 5.409], [4.589, 4.963, 14.358], [4.473, 7.845, 9.588], [10.026, 8.776, 5.416], [5.055, 3.831, 6.15], [8.977, 6.692, 12.21], [8.436, 0.883, 10.322], [8.08, 2.36, 7.857], [3.968, 6.656, 10.582], [9.477, 5.331, 11.505], [2.339, 6.551, 10.808], [10.437, 7.407, 7.614], [6.714, 2.75, 10.04], [5.292, 5.45, 6.083], [2.692, 6.386, 6.434], [2.648, 0.869, 9.578], [8.342, 5.941, 9.042], [4.734, 6.916, 11.943], [9.662, 5.573, 9.909], [0.071, 2.704, 6.775], [8.96, 0.892, 5.798], [1.94, 4.148, 9.904], [3.329, 1.389, 12.535], [0.462, 4.945, 12.048], [0.727, 9.37, 11.059], [9.948, 10.167, 6.266], [8.339, 5.241, 7.602], [8.464, 3.611, 5.584], [7.511, 1.566, 9.197], [1.806, 5.593, 15.799], [1.411, 8.627, 12.322], [8.076, 1.204, 13.327], [4.161, 2.634, 6.768], [5.199, 0.071, 7.917], [8.218, 5.172, 5.983], [0.951, 0.298, 6.264], [2.693, 2.35, 6.096], [10.4, 7.28, 5.984], [2.547, 5.174, 7.527], [3.906, 0.121, 8.895], [10.285, 8.544, 10.054], [8.208, 7.57, 8.883], [5.4, 6.366, 7.45], [3.919, 6.022, 5.4], [6.625, 0.3, 8.624], [1.715, 1.569, 8.425], [3.161, 1.68, 10.906], [4.995, 1.237, 6.791], [9.597, 8.398, 8.614], [3.162, 4.442, 8.855], [3.12, 7.67, 7.328], [1.366, 6.71, 5.582], [8.282, 7.833, 13.116], [5.487, 0.802, 17.638], [1.907, 9.668, 23.596], [1.908, 6.17, 23.6], [0.218, 6.16, 19.953], [4.28, 4.172, 19.381], [1.906, 2.668, 23.597], [6.795, 9.832, 18.272], [8.208, 6.246, 19.286], [4.058, 0.965, 19.273], [3.084, 9.779, 19.85], [3.054, 5.089, 17.956], [5.15, 6.131, 19.846], [4.275, 2.552, 13.242], [4.312, 4.421, 21.587], [9.502, 8.443, 14.047], [9.562, 4.426, 21.586], [3.058, 7.919, 23.172], [5.624, 9.711, 19.927], [0.291, 9.605, 20.017], [9.566, 7.918, 21.587], [4.648, 8.066, 14.623], [3.055, 0.919, 23.169], [6.833, 0.921, 21.783], [1.503, 6.416, 17.699], [0.472, 9.668, 22.067], [5.723, 6.17, 22.071], [4.336, 7.984, 19.509], [9.31, 7.883, 19.541], [9.559, 0.925, 21.584], [1.587, 4.421, 21.782], [9.599, 9.672, 23.535], [9.597, 2.673, 23.537], [5.114, 8.591, 17.706], [9.6, 6.17, 23.542], [3.042, 2.642, 19.526], [7.658, 9.126, 12.257], [1.652, 9.463, 18.438], [9.529, 4.543, 19.408], [6.837, 4.422, 21.781], [2.493, 7.482, 19.085], [10.24, 2.666, 19.821], [4.859, 3.539, 17.322], [4.309, 0.92, 21.587], [7.16, 6.17, 23.6], [4.35, 9.671, 23.544], [1.963, 2.893, 15.638], [6.661, 2.59, 17.53], [8.304, 0.921, 23.168], [0.023, 7.888, 17.948], [4.35, 6.168, 23.54], [8.309, 7.919, 23.171], [1.592, 7.92, 21.781], [3.055, 4.418, 23.171], [7.156, 2.672, 23.598], [6.84, 7.919, 21.783], [5.719, 2.671, 22.07], [7.158, 9.669, 23.597], [9.571, 0.776, 19.411], [2.892, 0.341, 17.602], [5.72, 9.669, 22.072], [7.895, 1.203, 18.397], [7.923, 8.232, 17.5], [0.47, 2.671, 22.068], [8.992, 5.978, 15.857], [8.307, 4.421, 23.17], [1.584, 0.92, 21.78], [3.34, 4.262, 16.093], [0.472, 6.171, 22.071], [5.658, 2.693, 19.746], [7.647, 6.152, 17.234], [4.314, 7.926, 21.59], [4.346, 2.67, 23.539], [1.085, 1.558, 14.774], [7.368, 2.543, 15.659], [5.948, 6.054, 16.336], [8.389, 4.138, 11.736], [9.699, 9.146, 16.244], [8.266, 9.604, 19.695], [7.931, 4.137, 18.015], [0.032, 0.134, 17.756], [8.24, 0.103, 15.744], [10.416, 4.38, 15.675], [2.131, 8.313, 16.718], [0.794, 10.29, 14.938], [3.851, 9.43, 16.136], [9.905, 2.218, 14.977], [8.48, 0.252, 11.934], [0.172, 4.778, 17.766], [5.347, 8.794, 12.693], [10.2, 10.292, 12.042], [5.553, 6.558, 14.732], [0.401, 9.428, 13.486]]}, "structure_after_r2SCAN": {"cell_angstrom": [10.5, 10.5, 29.0], "elements": "O Si O Si O O O Si Si Si Si O O O O O O O Si O O O O O O O O Si Si O O O Si Si Si Si O O O O O Si O Si Si O O Si O O O Si Si Si O O Si O O O O O O O O O O Si Si O O Si O O O O Hf O Hf O Hf O O O O O O O Hf O O O O Hf O Hf Hf Hf Hf Hf O O O O O O O O Hf Hf O O O O O O O O Hf Hf O O Hf O Hf O O Hf O Hf O Hf O O Hf O Hf O Hf Hf O Hf O O Al O O O Dy O O O O Dy O O Dy O Al O Dy O Al Al", "tags": "11100011011101111000110011011101001011001111000111100000000100000100000112211211111112122112122122112222121111211122211212222222211211212212112211111111111111111111", "positions_angstrom": [[7.035, 7.16, 13.732], [4.485, 4.066, 12.884], [5.788, 4.254, 11.964], [8.991, 2.382, 6.503], [5.299, 9.043, 7.402], [9.316, 6.219, 5.417], [4.198, -0.043, 12.754], [8.421, 1.396, 14.824], [4.609, 7.704, 7.985], [1.914, 4.993, 11.26], [6.97, 4.066, 10.885], [1.744, 10.165, 10.107], [9.418, 9.768, 7.764], [1.938, 1.36, 13.194], [7.088, 5.378, 9.918], [3.048, 4.488, 12.283], [4.271, 5.266, 9.694], [3.86, 3.095, 8.29], [1.38, 1.75, 6.862], [6.755, 5.609, 5.409], [4.655, 4.913, 14.298], [4.465, 7.832, 9.587], [10.026, 8.776, 5.416], [5.055, 3.831, 6.15], [9.03, 6.636, 12.121], [8.477, 0.86, 10.281], [8.08, 2.36, 7.857], [3.976, 6.625, 10.57], [9.511, 5.26, 11.452], [2.352, 6.5, 10.801], [10.437, 7.407, 7.614], [6.72, 2.723, 10.019], [5.292, 5.45, 6.083], [2.692, 6.386, 6.434], [2.653, 0.871, 9.571], [8.342, 5.941, 9.042], [4.759, 6.848, 11.92], [9.68, 5.525, 9.859], [0.071, 2.704, 6.775], [8.96, 0.892, 5.798], [1.946, 4.116, 9.89], [3.385, 1.325, 12.502], [0.482, 4.868, 12.027], [0.778, 9.328, 11.018], [9.948, 10.167, 6.266], [8.339, 5.241, 7.602], [8.464, 3.611, 5.584], [7.528, 1.551, 9.187], [1.931, 5.473, 15.637], [1.49, 8.567, 12.246], [8.134, 1.142, 13.254], [4.161, 2.634, 6.768], [5.199, 0.071, 7.917], [8.218, 5.172, 5.983], [0.951, 0.298, 6.264], [2.693, 2.35, 6.096], [10.4, 7.28, 5.984], [2.547, 5.174, 7.527], [3.906, 0.121, 8.895], [10.312, 8.51, 10.034], [8.208, 7.57, 8.883], [5.4, 6.366, 7.45], [3.919, 6.022, 5.4], [6.625, 0.3, 8.624], [1.715, 1.569, 8.425], [3.179, 1.672, 10.891], [4.995, 1.237, 6.791], [9.597, 8.398, 8.614], [3.162, 4.442, 8.855], [3.12, 7.67, 7.328], [1.366, 6.71, 5.582], [8.353, 7.768, 13.038], [5.611, 0.669, 17.466], [2.092, 9.531, 23.414], [2.093, 6.034, 23.418], [0.398, 6.031, 19.759], [4.408, 4.054, 19.226], [2.09, 2.531, 23.415], [6.956, 9.716, 18.114], [8.383, 6.123, 19.139], [4.204, 0.844, 19.133], [3.247, 9.64, 19.678], [3.135, 4.928, 17.83], [5.312, 5.998, 19.653], [4.308, 2.5, 13.23], [4.497, 4.284, 21.405], [9.581, 8.356, 13.961], [9.747, 4.289, 21.404], [3.243, 7.782, 22.99], [5.79, 9.584, 19.759], [0.454, 9.474, 19.836], [9.75, 7.781, 21.405], [4.764, 8.019, 14.514], [3.24, 0.782, 22.987], [7.018, 0.784, 21.601], [1.653, 6.315, 17.535], [0.657, 9.532, 21.885], [5.908, 6.033, 21.889], [4.498, 7.855, 19.332], [9.482, 7.755, 19.375], [9.744, 0.788, 21.402], [1.772, 4.284, 21.6], [9.783, 9.536, 23.353], [9.781, 2.536, 23.354], [5.276, 8.484, 17.542], [9.785, 6.033, 23.36], [3.194, 2.514, 19.422], [7.738, 9.064, 12.183], [1.815, 9.349, 18.259], [9.692, 4.416, 19.23], [7.022, 4.285, 21.599], [2.66, 7.357, 18.915], [10.404, 2.539, 19.635], [4.974, 3.425, 17.179], [4.493, 0.783, 21.404], [7.344, 6.033, 23.418], [4.534, 9.534, 23.362], [2.037, 2.758, 15.577], [6.773, 2.473, 17.439], [8.489, 0.784, 22.986], [0.184, 7.782, 17.755], [4.534, 6.031, 23.358], [8.493, 7.782, 22.989], [1.777, 7.783, 21.599], [3.24, 4.281, 22.989], [7.341, 2.535, 23.416], [7.024, 7.782, 21.6], [5.904, 2.534, 21.888], [7.343, 9.532, 23.415], [9.722, 0.657, 19.246], [3.006, 0.287, 17.471], [5.905, 9.532, 21.89], [8.025, 1.098, 18.275], [8.06, 8.093, 17.357], [0.654, 2.534, 21.886], [9.068, 5.845, 15.683], [8.491, 4.284, 22.988], [1.768, 0.783, 21.598], [3.425, 4.115, 15.985], [0.656, 6.034, 21.889], [5.81, 2.568, 19.563], [7.77, 6.015, 17.099], [4.499, 7.789, 21.408], [4.531, 2.533, 23.357], [1.153, 1.429, 14.748], [7.43, 2.46, 15.548], [6.053, 5.979, 16.238], [8.418, 4.075, 11.686], [9.764, 9.058, 16.138], [8.43, 9.476, 19.522], [8.06, 4.013, 17.886], [0.164, 0.027, 17.586], [8.268, 0.001, 15.655], [10.53, 4.292, 15.498], [2.37, 8.226, 16.578], [0.864, 10.172, 14.879], [4.056, 9.426, 16.03], [9.976, 2.096, 14.921], [8.551, 0.194, 11.876], [0.279, 4.689, 17.572], [5.437, 8.733, 12.604], [10.265, 10.236, 12.01], [5.63, 6.495, 14.653], [0.486, 9.335, 13.425]]}, "notes_on_the_results": {"known_limit": "Where our DFT code holds a lanthanide's 4f shell in the core, it uses pslibrary's PAW files with an added f projector. That projector was set by agreement with VASP, so a repeat in VASP isn't wholly independent. "}, "run_times": ["melt and quench of 2 cells with the learned potential PET-MAD, 64 runs (164 atoms): 2,225 to 6,183 s each on 4 vCPUs (AMD EPYC, Intel Xeon).", "r²SCAN relaxation in our DFT code, 128 runs (164 atoms): 113 to 864 s each on 16 vCPUs (AMD EPYC, Intel Xeon).", "HSE06 single point in our DFT code, 4 runs (164 atoms): 510 to 821 s each on 16 vCPUs (AMD EPYC, Intel Xeon)."]}